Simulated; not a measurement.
{"formula": "Tl5PaTe4", "space_group": "C2/m", "property": "band gap", "method": {"name": "HSE06, without phonons or spin–orbit coupling", "program": "dft", "known_error": "In our tests HSE06 left no gap in two magnets that are measured to have one of about 1 eV or more."}, "notes": ["The calculation keeps the crystal's symmetry, so it could miss a gap that needs orbitals or charges to order, or atoms to pair.", "The remaining notes are on the crystal's structure and ground state.", "Few compounds of Pa have been made, so a missing competing phase is likelier than usual.", "A partly filled 5f shell has several states in r²SCAN, and a calculation can end in one that is up to 0.1 eV per atom above the lowest, with another gap and another ranking of the magnetic orders. In our tests, r²SCAN's volumes for metals with moments on uranium, plutonium or americium ran from 6% too small to 15% too large.", "The ground state's moments on protactinium are the spins alone, without the orbital moments that spin–orbit coupling brings. The real moments on protactinium, and their order, may be quite different, and in many such metals they vanish.", "DFT can miss strong correlation in the 5f bands of protactinium, so the real states at the Fermi level may be quite different.", "r²SCAN+rVV10 can give a metal moments that are too large, or that the real one lacks, and can choose the wrong order."], "structure": {"cell": {"a": 18.093, "b": 4.486, "c": 9.273, "beta": 115.06}, "sites": [["Tl", "2a", 0, 0, 0], ["Tl", "4i", 0.2518, 0, 0.3636], ["Tl", "4i", 0.3666, 0, 1.0008], ["Pa", "2c", 0, 0, 0.5], ["Te", "4i", 0.1698, 0, 0.7791], ["Te", "4i", 0.4415, 0, 0.6632]], "relaxed_in": "r²SCAN+rVV10", "starting_structure": "a calculated one from the Alexandria database"}, "values": {"band_gap_eV": 0.0}, "ground_state": {"method": "r²SCAN+rVV10", "program": "dft", "energy_above_hull_meV_per_atom": 44, "band_gap_eV": 0.0, "band_gap_with_spin_orbit_eV": 0.0, "magnetic_order": "antiferromagnetic"}, "notes_on_the_results": {"notes": ["The valence and conduction bands overlap, by at least 0.29 eV.", "The remaining notes are on the crystal's structure and ground state.", "Spin–orbit coupling takes the ground state's density of states at the Fermi level from 0.19 to 0.13 per eV per atom."]}, "run_times": {"this_property": ["HSE06 single point with band energies, 2 runs (40 atoms, 4 k-points, bands at 3 k-points, spin-polarised): 88 to 94 min each on 32 vCPUs.", "PBEsol+U single point, 3 runs (40 atoms, 4 k-points, spin-polarised): 29 s to 6.3 min each on 16 vCPUs, summing to 11 min.", "PBEsol+U search for the lowest filling of the orbitals (40 atoms, 4 k-points, spin-polarised, light settings): 19 min on 16 vCPUs (Intel Xeon).", "Together these used 105 vCPU-hours."]}}